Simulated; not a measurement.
{"formula": "W2CrIr9", "space_group": "P4/mmm", "property": "plasma frequency and Fermi velocity", "method": {"name": "r²SCAN", "program": "The DFT code and BoltzTraP2 26.3.1", "known_error": "In our tests on 28 metals, its plasma frequencies missed the measured ones by 13% in the median and were mostly too high, most of all in the magnets Fe and FeSn, at 1.7 and 2.6 times the measured."}, "notes": ["BoltzTraP2 interpolated the bands from 767 irreducible k-points. The sums over the Fermi surface are at 300 K, without spin–orbit coupling. The plasma frequency is Drude's, unscreened. All electrons are taken to have one mean free path λ, which isn't calculated. Correlations that make electrons heavier are left out.", "These are the figures of the magnetic order that is given, and can change much with that order.", "The remaining notes are on the crystal's structure and ground state.", "r²SCAN puts the magnetic metals Cr, Fe and Co too low in energy beside many of their compounds, so one that has been made can seem unstable, most of all where that element is among its competing phases.", "r²SCAN can give a metal moments that are too large, or that the real one lacks, and can choose the wrong order."], "values": {"plasma_frequency_eV": 4.92, "rms_fermi_velocity_1e5_m_per_s": 5.21, "resistivity_times_mean_free_path_1e-16_ohm_m2": 11.7, "lowest_plasma_frequency_eV": 3.75, "highest_plasma_frequency_eV": 5.41, "resistivity_times_mean_free_path_along_best_axis_1e-16_ohm_m2": 9.57, "resistivity_times_mean_free_path_along_worst_axis_1e-16_ohm_m2": 20.8, "spin_polarisation_of_current_percent": -5}, "structure": {"cell": {"a": 3.86, "c": 11.545}, "sites": [["W", "2g", 0, 0, 0.3273], ["Cr", "1a", 0, 0, 0], ["Ir", "1c", 0.5, 0.5, 0], ["Ir", "2e", 0, 0.5, 0.5], ["Ir", "2h", 0.5, 0.5, 0.3341], ["Ir", "4i", 0, 0.5, 0.1687]], "relaxed_in": "r²SCAN", "starting_structure": "a calculated one from the Alexandria database"}, "ground_state": {"method": "r²SCAN", "program": "dft", "energy_above_hull_meV_per_atom": 16, "magnetic_order": "ferromagnetic"}, "notes_on_the_results": {"notes": ["The plasma frequency is 5.41 eV in the ab plane and 3.75 along c, with a root mean square of 4.92.", "The resistivity times λ is 9.57 × 10⁻¹⁶ Ω m² in the ab plane and 20.8 along c, with a harmonic mean of 11.7.", "The mean plasma frequency is 3.39 eV for the majority spin and 3.56 eV for the minority spin, which add in squares. In these sums the two spins have 0.35 and 0.14 states per eV and atom, with root-mean-square velocities of 4.25 and 7.06 × 10⁵ m/s. With one relaxation time, the current's spin polarisation is 5%, in favour of the minority spin."]}, "run_times": {"this_property": ["r²SCAN single point with band energies, 8 runs (12 atoms, 648 k-points, spin-polarised): from 18 s (bands at 126 k-points) to 60 s (bands at 320 k-points) on 16 vCPUs, summing to 5.8 min.", "BoltzTraP2, band interpolation and Boltzmann transport, 4 runs (12 atoms): from 9 s (27 bands, 56 irreducible k-points) to 14 s (30 bands, 767 irreducible k-points) on 4 vCPUs (AMD EPYC), summing to 48 s.", "Together these used 96 vCPU-minutes."]}}